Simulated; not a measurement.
{"formula": "La3RuPt2", "space_group": "P4/mmm", "property": "Mössbauer parameters", "of": {"nucleus": "99Ru"}, "method": {"name": "r²SCAN", "program": "dft", "known_error": "In our tests its isomer shifts missed 11 measured ones by 0.06 mm/s on average, of a range of 1.9."}, "notes": ["The parameters are for atoms at rest. Velocities are for the γ ray of 89.4 keV. The coupling is eQVzz, for the excited level's tabulated quadrupole moment Q of +231 mb (Stone, IAEA, INDC(NDS)-0833, 2021).", "The isomer shift is against Ru metal, from the density at the nucleus by a straight line that is fitted to the measured shifts of 11 sites. Four of those are complex ions, which we calculated in salts of our own choice. We haven't compared this nucleus's calculated couplings with measured ones.", "Spin–orbit coupling is left out, which can move the gradients at and beside Pt. In our tests it moved some heavy elements' by next to nothing, and Bi's in Bi₂Se₃ by over half."], "structure": {"cell": {"a": 3.594, "c": 11.019}, "sites": [["La", "1a", 0, 0, 0], ["La", "2g", 0, 0, 0.3394], ["Ru", "1d", 0.5, 0.5, 0.5], ["Pt", "2h", 0.5, 0.5, 0.1657]], "relaxed_in": "r²SCAN", "starting_structure": "a calculated one from the Alexandria database"}, "values": {"sites": {"Ru": {"isomer_shift_mm_per_s": -0.05, "quadrupole_coupling_mm_per_s": 0.12, "Vzz_1e21_V_per_m2": 1.49, "asymmetry": 0, "Vzz_axis": "along c"}}}, "ground_state": {"method": "r²SCAN", "program": "dft", "energy_above_hull_meV_per_atom": 111, "magnetic_order": "none"}, "notes_on_the_results": {"notes": ["By Löwdin's projections, Ru's d orbitals hold 7.48 electrons, and dxy + dx²−y² − (dxz + dyz)/2 − dz² is −0.13, with z along the axis of Vzz. These counts move charge from anions to cations, so they compare only between sites with like neighbours, and to about 0.03 electron. A positive imbalance makes Vzz more positive, but uneven p orbitals, which aren't counted, often outweigh it."]}, "run_times": {"this_property": ["r²SCAN single point with electric field gradients (6 atoms, 2,890 k-points): 12 s on 16 vCPUs (AMD EPYC).", "r²SCAN single point with electric field gradients (6 atoms, 1,296 k-points): 28 s on 4 vCPUs (AMD EPYC).", "r²SCAN single point (6 atoms, 588 k-points): 27 s on 4 vCPUs (Intel Xeon).", "Together these used 6.9 vCPU-minutes."]}}